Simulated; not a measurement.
{"formula": "TlSc(BO3)2", "space_group": "R-3", "property": "refractive index and optical absorption", "method": {"name": "r²SCAN by independent particles, moved to HSE06's gap, without excitons, local fields, phonons or spin–orbit coupling", "program": "dft", "known_error": "In our tests on 54 crystals with direct gaps over 1.2 eV, it missed the refractive index measured below the gap by 3% on average, while Abbe numbers were about a quarter too high, and absorption near the edge was often only half the measured."}, "notes": ["Local fields, which are strong in a molecule or a molecular ion, would lower the index most along its bonds, and can halve the birefringence. If p, d or f levels of Tl form a band edge, spin–orbit coupling mixes them, which can shrink the spread between polarisations.", "The onsets share the error of HSE06's gap. In our tests on 150 semiconductors to which it gave 1 to 4 eV, HSE06 missed the measured gap by 0.3 eV on average, and was up to about 1 eV too narrow in ionic ones.", "The remaining notes are on the crystal's structure and ground state.", "The gap in r²SCAN is typically 20 to 30% too narrow, by our tests."], "values": {"refractive_index_at_long_wavelengths": 1.94, "electronic_permittivity": 3.75, "refractive_index_at_589_nm": 1.98, "refractive_index_at_589_nm_by_polarisation": {"across c": 2.02, "along c": 1.91}, "birefringence_at_long_wavelengths": 0.099, "birefringence_at_589_nm": 0.11, "abbe_number": 30, "onset_of_direct_absorption_at_1_per_μm_eV": 4.55, "onset_above_band_gap_eV": 0.56, "onset_of_direct_absorption_at_10_per_μm_eV": 4.78, "direct_absorption_at_589_nm_per_μm": 0, "efficiency_of_an_ideal_solar_cell_0.5_μm_thick_by_direct_absorption_percent": 0.0}, "structure": {"cell": {"a": 4.878, "c": 15.636}, "sites": [["Tl", "3a", 0, 0, 0], ["Sc", "3b", 0, 0, 0.5], ["B", "6c", 0, 0, 0.2478], ["O", "18f", 0.0212, 0.2921, 0.2473]], "relaxed_in": "r²SCAN", "starting_structure": "a calculated one, made by putting other elements into a structure from the Materials Project or the Crystallography Open Database and relaxing it with the learned potential PET-OMat"}, "ground_state": {"method": "r²SCAN", "program": "dft", "energy_above_hull_meV_per_atom": 0, "magnetic_order": "none"}, "notes_on_the_results": {"notes": ["Every transition is moved up by 1.13 eV, which makes the least direct gap 4.53 eV, as in HSE06. The band gap in HSE06 is 3.99 eV, and without phonons nothing is absorbed between the two.", "The transition across r²SCAN's least direct gap, at Γ, is allowed: its Kane energy 2|p|²/m is 1.21 eV, as a mean over polarisations (1.8 across c and 0.00 along c). That is summed over the 2 transitions within about 0.03 eV of the lowest.", "Some polarisation reaches 1 per μm at 4.54 eV, and at 4.76 eV all of them do, a spread of 0.22 eV. By axis, it is first reached at 4.54 eV across c and 4.76 eV along c.", "Up to 12 eV, the mean ε₂, smoothed by 0.1 eV, has 5 peaks, of which the lowest in energy and the most prominent are 2.6 at 5.0 eV, 2.9 at 5.8 eV, 3.8 at 7.2 eV and 4.3 at 10.2 eV."]}, "run_times": {"this_property": ["HSE06 single point with band energies (10 atoms, 98 k-points, bands at 4 k-points): 16 s on 16 vCPUs (Intel Xeon).", "r²SCAN single point with independent-particle optics (10 atoms, 196 k-points, 64 bands, k·p interpolation between the k-points): 36 s on 4 vCPUs (Intel Xeon).", "r²SCAN single point with independent-particle optics (10 atoms, 196 k-points, 1 k-point for the optics, 21 empty bands): 13 s on 4 vCPUs (Intel Xeon).", "Together these used 7.5 vCPU-minutes."]}}